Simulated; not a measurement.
{"formula": "BaSi2P2", "space_group": "P4_2mc", "property": "point defect", "of": {"defect": "S on P's site"}, "method": {"name": "HSE06 supercell at one k-point, with the atoms held where r²SCAN left them after a search in PBEsol, and corrected for its size", "program": "VASP 6.6.1, with our DFT code for the band gap and the permittivities, and pydefect 0.10.1 for the correction"}, "notes": ["Charges from +1 to −1 were calculated, in a supercell of 60 atoms whose images lie 10.6 Å apart. There, at one mean-value k-point, away from Γ, VASP relaxed twelve defect structures with PBEsol, and then, with r²SCAN, the best at each charge that the defect held. A relaxation stops, often at its first step in the second functional, once it is predicted to gain under 4 meV more in the first or 8 meV in the second, and that gain is counted. One that runs out of steps may have up to 50 meV left. The size correction (after Kumagai and Oba) uses a static permittivity of 14.7 to 16.7 by axis.", "Only the nearest neighbours are listed, so longer bonds may be left out."], "caution": "Some of these results are doubtful; see the notes after them.", "values": {"host_band_gap_eV": 1.34, "stable_charges": [1, -1], "further_charges_may_be_stable": true, "transition_levels": [{"charges": "+1/-1", "above_valence_band_eV": 1.29, "below_conduction_band_eV": 0.05}]}, "structure": {"cell": {"a": 7.509, "c": 8.347}, "sites": [["Ba", "2a", 0, 0, 0], ["Ba", "2c", 0, 0.5, 0.0302], ["Si", "4e", 0.1671, 0.5, 0.6136], ["Si", "4e", 0.3347, 0.5, 0.3704], ["P", "8f", 0.2382, 0.257, 0.7578]], "relaxed_in": "r²SCAN", "starting_structure": "a guess, made by putting other elements into another crystal's structure, and relaxing or resizing it with learned potentials"}, "ground_state": {"method": "r²SCAN", "program": "our DFT code", "energy_above_hull_meV_per_atom": 0, "magnetic_order": "none"}, "notes_on_the_results": {"notes": ["VASP then ran HSE06 on two of the defect's structures and on the perfect cell, with the atoms held. Those are the states that were stable in r²SCAN or might become so, and the hybrid hasn't tested any other charge. The valence-band top is the perfect cell's highest level, moved by r²SCAN's step from its k-point to the true top, and the gap of 1.3 eV is HSE06's by our DFT code.", "As the Fermi level rises through the gap, the defect's charge goes from +1 to −1. (+1/−1) lies 1.29 eV above the valence-band top and 0.05 eV below the conduction-band bottom. It takes more than one electron at once, but there the charge 0 lies 0.01 eV higher by a hydrogen-like estimate, so near that a negative U isn't shown.", "Counting from the valence-band top, the study from r²SCAN's energies, in the same gap, has (+1/−1) at 1.25 eV. Not all of that study's levels are settled.", "At a charge of +1, it has 2 Si at 2.25 Å, where P had 2 Si at 2.25 Å. At a charge of −1, it has 1 Si at 2.16 Å, where P had 2 Si at 2.25 Å (of which 1 Si is now 3.47 Å away), and lies 0.3 Å off the site, and one Si atom has moved 0.9 Å away from the defect's site.", "The level (+1/−1) lies so near the conduction-band bottom that the charge −1 may not be stable.", "The remaining notes are on the crystal's structure and ground state.", "At its size, the gap in r²SCAN is typically 20 to 40% too narrow, by our tests, and can be under half the real one."], "on_the_method": {"known_error": "Twenty donors' levels were 0.13 eV from measured ones on average, but the eight deeper than 0.1 eV were 0.3 off and the worst 1.2."}}, "run_times": {"this_property": ["Our DFT code, r²SCAN single point (20 atoms, 3×3×3 k-mesh): 17 s on 4 vCPUs (Intel Xeon).", "Our DFT code, HSE06 single point with band energies (20 atoms, 32 k-points, bands at 2 k-points): 4.5 min on 16 vCPUs (Intel Xeon).", "Our DFT code, r²SCAN single point with band energies (20 atoms, 54 k-points, bands at 4 k-points): 25 s on 4 vCPUs (Intel Xeon).", "Our DFT code, r²SCAN DFPT Γ-point phonons, permittivity and Born charges with their ground state (20 atoms, 48 k-points, further k-points of its own for the field's response): 1.7 min on 16 vCPUs (AMD EPYC).", "pydefect, finite-size charge corrections, 17 runs: 1 to 3 s each on 4 vCPUs, summing to 38 s.", "Its runs, timed or not, include those on the perfect crystal, and the semilocal search for the defect's structures."]}}